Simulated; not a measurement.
{"formula": "NaYbIrH6", "space_group": "F-43m", "property": "effective masses", "method": {"name": "r²SCAN without spin–orbit coupling or phonons, as the bare bands' conductivity masses, averaged over each edge's carriers at 300 K", "program": "The DFT code and BoltzTraP2 26.3.1", "known_error": "Our tests don't cover masses that fail their checks, or that are from a gap under 0.1 eV."}, "notes": ["Carrier masses, by BoltzTraP2 on the DFT code's bands in r²SCAN without spin–orbit coupling, whose gap is 0.07 eV. They are averaged over the carriers in all of a band edge's valleys at 300 K, with one relaxation time. The figures in these notes are only a guide, and aren't given as values.", "Values are capped at 50 mₑ. A heavier mass is only rough, and the interpolation's noise can make it far too light.", "r²SCAN puts ytterbium's filled 4f states too high, so the holes here may be theirs where a real crystal's aren't.", "The remaining notes are on the crystal's structure and ground state.", "r²SCAN binds trivalent Yb too weakly, by about 0.6 eV for each Yb atom beyond its usual error, and divalent YbCl₂ by 0.4, in our tests against measurement.", "r²SCAN puts ytterbium's filled 4f states too high, so the real gap may be much wider than r²SCAN's."], "caution": "Some of these results are doubtful; see the notes after them.", "values": {"electron_mass_mₑ": null, "hole_mass_mₑ": null}, "structure": {"cell": {"a": 7.128}, "sites": [["Na", "4a", 0, 0, 0], ["Yb", "4b", 0.5, 0.5, 0.5], ["Ir", "4c", 0.25, 0.25, 0.25], ["H", "24g", 0.0152, 0.25, 0.25]], "relaxed_in": "r²SCAN", "starting_structure": "a guess, made by putting other elements into another crystal's structure, and relaxing or resizing it with learned potentials"}, "ground_state": {"method": "r²SCAN", "program": "dft", "energy_above_hull_meV_per_atom": 0, "magnetic_order": "none"}, "notes_on_the_results": {"notes": ["Electrons, whose edge lies at X: 0.73 mₑ in all directions. Their density-of-states mass, with all bands and valleys, is 1.61 mₑ. At the edge's own wavevector, the next band lies 2.99 eV higher. Among the states within 0.1 eV of the edge, that vertical distance falls to about 2.88 eV.", "Holes, whose edge lies at X: 260 mₑ in all directions. Their density-of-states mass, with all bands and valleys, is 170 mₑ. Two bands meet at the edge, to within 5 meV.", "With a gap under 0.1 eV the masses are unsure, since a slight error in the levels could close it, or change a light mass greatly.", "The remaining notes are on the crystal's structure and ground state.", "Spin–orbit coupling takes the ground state's density of states at the Fermi level from 0.00 to 1.96 per eV per atom."]}, "run_times": {"this_property": ["r²SCAN single point with band energies, 3 runs (9 atoms, 8×8×8 k-mesh): from 8 s (bands at 29 k-points) to 9 s (bands at 54 k-points) on 4 vCPUs (AMD EPYC), summing to 25 s.", "r²SCAN single point with band energies, 2 runs (9 atoms, 8×8×8 k-mesh, bands at 320 k-points): 7 s each on 16 vCPUs (AMD EPYC).", "BoltzTraP2, band interpolation and Boltzmann transport (9 atoms, 8 bands, 114 irreducible k-points): 11 s on 4 vCPUs (AMD EPYC).", "Together these used 6.1 vCPU-minutes."]}}